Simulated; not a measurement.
{"fragment": "CH3CH2CH3", "formula": "C3H8", "face": "IrSi(011)", "about": "Part of a network of reactions for the thermal atomic layer deposition of IrSi on itself. The slab was cut from the crystal at rev-vdW-DF2's lattice (a = 5.556, b = 3.295, c = 6.265 Å), and is 7.4 Å thick, with its lowest 50% of atoms held and Si outermost. In rev-vdW-DF2 it had the lowest surface energy, by only 1 to 3%, of 38 endings of 9 low-index faces that aren't polar, each in its smallest cell, at chemical potentials midway between those of the film's equilibria with its two neighbouring solids. In rev-vdW-DF2's tests of this slab with Cl, CO and an adatom, a finer k-mesh than the energies' moved an energy of adsorption by up to 0.03 eV (1.6%), and more held layers by 0.07 eV (4.1%), where the percentages are of those energies' mean size.", "method": "Plane-wave PAW DFT. rev-vdW-DF2 made the structures and vibrations, from starts that learned potentials proposed, and r²SCAN+rVV10, optB88-vdW and RPBE are single points on those structures. optB88-vdW is close kin to rev-vdW-DF2, so their agreement shows little, and RPBE has no dispersion, so it binds large fragments too weakly. A star marks what is adsorbed. Each fragment is alone in its cell on a clean face, where a film that grows is crowded and rough. Energies are electronic, with no zero-point energy unless they say so. The slab is Ir48Si48, with its lowest 48 atoms held, in a cell of 1.57 nm² by 25 Å, with a dipole correction. Its k-mesh is 2×2 shifted for structures and 2×2 shifted for energies, which are extrapolated from a Gaussian smearing of 0.2 eV. Each energy had a search for lower electronic states. rev-vdW-DF2's also tested for a magnet, and the other methods have spin only where it found one. Free molecules and solids were relaxed in rev-vdW-DF2 too, in cells and meshes of their own, and each method has one cutoff for them and the slab. Atoms count as bonded within 1.22 times the sum of their covalent radii plus 0.1 Å, and hollows of different stacking aren't told apart. Wavenumbers are with the slab held still, so by the reduced mass the stretch of a bond to one of its atoms is too low, by up to about half where that atom is much the lighter.", "search": "The learned potential PET-MAD relaxed 112 starts, which were made by docking it at random sites. It then tried 64 changes to the lowest. Another learned potential relaxed 144 more starts. DFT relaxed 5 of the proposed structures.", "known_errors": ["Against 9 binding energies of H, O and small molecules on Ru, Rh and Ir, derived from measurements, the mean absolute error was 0.33 eV (29% of the mean size) in rev-vdW-DF2, 0.49 (43%) in r²SCAN+rVV10, 0.33 (29%) in optB88-vdW and 0.29 (25%) in RPBE. In rev-vdW-DF2, all of them were too strong. RPBE's error is mostly that of NH₃ and two alkanes, which it binds too weakly or not at all. In rev-vdW-DF2, 7 differences between them of over 0.2 eV (0.61 on average) were 25% off, and 100% had the right sign. So rev-vdW-DF2 missed our pass mark (0.2 eV and 25%, with differences under 50% off and 85% right in sign). Trends between faces are barely tested. No measured case had a halogen, a precursor or a large ligand, or was on Mo or a compound.", "A random 75 early fragments were searched again, about three times as hard and from another seed. In rev-vdW-DF2 that found a state over 0.1 eV lower (3% of a mean formation energy) in 6 of them, by at most 0.8 eV. The larger ones among them had had about 50 to 65 starts on PET-MAD, where later ones have 112."], "adsorption_energy_eV": {"reaction": "CH3CH2CH3(g) → CH3CH2CH3*", "rev-vdW-DF2": -0.35, "r²SCAN+rVV10": -0.4, "optB88-vdW": -0.42, "RPBE": 0.2, "range": "0.62 eV, 181% of their mean size (0.07 eV without RPBE)", "signs": "differ, but only by RPBE's"}, "formation_energy_eV": {"reaction": "3 CH4(g) → CH3CH2CH3* + 2 H2(g)", "rev-vdW-DF2": 0.98, "r²SCAN+rVV10": 1.11, "optB88-vdW": 0.92, "RPBE": 1.8, "range": "0.88 eV, 73% of their mean size (0.19 eV without RPBE)", "signs": "agree"}, "desorption": {"about": "Whole, by detailed balance with an ideal gas, assuming that every collision sticks with no barrier, on 15 sites a nm². It may react sooner. The adsorbate's atoms vibrate harmonically on a rigid slab, with imaginary modes and those under 50 cm⁻¹ raised to that, which understates the entropy of what is loosely bound.", "°C": [200, 300, 400], "rev-vdW-DF2_zero_point_change_on_adsorbing_eV": -0.01, "free_energy_of_adsorption_at_10_Pa_eV": {"rev-vdW-DF2": [0.71, 0.93, 1.14], "r²SCAN+rVV10": [0.66, 0.87, 1.08], "optB88-vdW": [0.64, 0.86, 1.06]}, "log10_rate_constant_per_s": {"rev-vdW-DF2": [11.7, 12.2, 12.5], "r²SCAN+rVV10": [11.1, 11.7, 12.1], "optB88-vdW": [10.9, 11.6, 12.0], "range": [0.8, 0.6, 0.5]}, "unbound_at_this_structure_or_too_weakly_bound_for_a_rate_in": ["RPBE"]}, "in_rev-vdW-DF2": {"bonded": "no bond to the slab", "bonds_to_the_slab_Å": "none, and the nearest contact is 2.41 Å", "own_bonds_Å": {"C1–C5": 1.52, "C5–C8": 1.52}, "bader_charge_e": -0.02, "bader_charges_e": {"C1": 0.03, "C5": 0.05, "C8": 0.03}, "work_function_eV": {"clean": 4.95, "with_it": 4.82}, "largest_move_of_a_slab_atom_Å": 0.02, "wavenumbers_cm-1": "8i 35 40 72 79 109 222 271 364 724 861 875 900 1046 1140 1161 1246 1307 1346 1365 1393 1424 1434 1444 1447 2736 2905 2925 2931 2970 2988 2993 2998", "structure_Å": "C1 0.00 0.00 3.15; H2 -0.23 -1.00 2.75; H3 -0.74 0.70 2.74; H4 -0.15 -0.02 4.24; C5 1.42 0.44 2.80; H6 1.54 0.38 1.69; H7 2.15 -0.27 3.22; C8 1.74 1.86 3.24; H9 1.05 2.58 2.77; H10 1.64 1.97 4.33; H11 2.76 2.15 2.96"}, "run_times": ["a search for a fragment's poses with the learned potential PET-MAD (107 atoms): 441 s on 16 vCPUs (Intel Xeon).", "relaxations with a learned potential, and not DFT (107 atoms): 25 s on one shared H100.", "rev-vdW-DF2 relaxation of a slab, 6 runs (96 to 107 atoms): 55 to 766 s each on 16 vCPUs (AMD EPYC, Intel Xeon).", "rev-vdW-DF2 single point on a slab, with a search for lower electronic states, 3 runs (96 to 107 atoms): 29 to 282 s each on 16 vCPUs (AMD EPYC).", "r²SCAN+rVV10 single point on a slab, with a search for lower electronic states, 2 runs (96 to 107 atoms): 116 to 183 s each on 16 vCPUs (AMD EPYC).", "optB88-vdW single point on a slab, with a search for lower electronic states, 2 runs (96 to 107 atoms): 31 to 39 s each on 16 vCPUs (AMD EPYC).", "RPBE single point on a slab, with a search for lower electronic states, 2 runs (96 to 107 atoms): 21 to 58 s each on 16 vCPUs (AMD EPYC, Intel Xeon).", "rev-vdW-DF2 force constants of an adsorbate by finite differences in the DFT code, 2 runs (107 atoms): 708 to 861 s each on 16 vCPUs (AMD EPYC)."]}